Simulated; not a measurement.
{"series": "B in place of the X (X is the site's own atom), at the dangling bond that H113 leaves in a stack of SiO₂ on Si(001) (model 3), and in stacks of the same bonding, by the channel's share of Ge", "what_changes": "the channel's share of Ge", "about": "These values are gathered from the members' own records, and the series may have further members that aren't given here. A pair of members is compared in the methods that have both. The methods disagree on it if two put it in opposite orders, each by more than any stated margin, and it's otherwise too close to tell if one is within that margin. Signs are counted likewise. A percentage is null where the mean size is within the margin. Agreement between methods doesn't show that they're right.", "quantities": [{"quantity": "the energy that passivation takes up, in eV, with atoms exchanged with their elements and the Fermi level at mid-gap in the material that each member names", "methods_and_checks": [{"for": ["25%: a dangling bond on Si, backed by three O, with Si₀.₇₅Ge₀.₂₅"], "about": "Plane-wave PAW DFT, with waves that fade out about a cutoff of 510 eV and end at 561, the one k-point (¼, ¼, ¼) and 0.01 eV of Gaussian smearing. The meta-GGA r²SCAN and the screened hybrid HSE06 each relaxed all the atoms, at a fixed lattice. The learned potential PET-MAD proposed the forms. Each defect is in its lowest held charge, and a group such as OH is whole unless a note says otherwise. A layer's band edges are calculated apart, in the same functional on a k-mesh, and lined up by the potential at its inner atoms. They are the bulk material's, and lack a thin layer's confinement, though a monolayer's are those of the lone sheet. A crystal's have r²SCAN's shift from spin–orbit coupling, which nothing else has, and a glass's lie in the tails of its bands. Against 10 measured activation energies of H₂'s reaction with dangling bonds and of the H's loss, with zero-point terms, HSE06 was 0.35 eV off on average (16% of their size). That missed our marks, but beat predicting no change between like cases. The others' mean misses were: HISS 0.36 eV (17%), r²SCAN 0.39 eV (18%). At the Si and Ge of a channel, its barriers counted from H₂ in the gas were on average 0.33 eV too low (21%), and its energies to free an H atom 0.48 eV too high (18%). Some of the measured barriers count from H₂ dissolved in the oxide, which could move that first error by 0.1 eV (6%) either way. Those are all in Si, SiGe, SiC or SiO₂, and no other material's, passivant's or step's energy was checked. r²SCAN's anharmonic X–H stretches were on average 2.6% from 12 measured ones, some of them on free surfaces. That failed our check, as it did no better between like cases than predicting no change. Against 10 measured levels of dangling bonds at Si and SiC under SiO₂, HSE06 was 0.58 eV off on average (28% of the gap). That failed our check, as it did no better between like cases than predicting no change. On Si its +1/0 levels were on average 0.31 eV too low (28%), and its 0/−1 levels 0.13 eV too high (12%). On SiC those of a C adatom over a second-layer C, which may not be the measured centre, were 2.01 eV too high (62%). Against 46 measured levels of main-group defects in bulk crystals, placed in the middle of such stacks' channels, HSE06 gave a value for 43, and was 0.13 eV off on average (7% of the gap). That missed our marks, but beat predicting no change between like cases. Against 24 measured levels of transition metals placed likewise, HSE06 was 0.18 eV off on average (13% of the gap). That passed our check. Against 9 measured levels in insulators, which are less surely assigned, HSE06 gave a value for 7, and was 0.54 eV off on average (8% of the insulator's calculated gap), mostly too low. That missed our marks, but beat predicting no change between like cases. Against 36 measured valence offsets at insulators, HSE06 was 0.73 eV off on average (36% of their size), mostly too low. That missed our marks, but beat predicting no change between like cases. HSE06's isotropic hyperfine couplings were a median of 22% from 9 measured ones. That missed our marks, but beat predicting no change between like cases. On SiO₂ on strained Si₀.₇₅Ge₀.₂₅(001): The disorder of so small a cell leaves a built-in field of about 0.5 V/nm in the film, in HSE06, which shifts its levels with depth. The alloy's order has two planes of pure Si and two of half Ge in turn, which a trend with depth will follow. The three planes beside interface 2 have no Ge."}, {"for": ["50%: a dangling bond on Si, backed by three O, with Si₀.₅Ge₀.₅"], "about": "Plane-wave PAW DFT, with waves that fade out about a cutoff of 510 eV and end at 561, the one k-point (¼, ¼, ¼) and 0.01 eV of Gaussian smearing. The meta-GGA r²SCAN and the screened hybrid HSE06 each relaxed all the atoms, at a fixed lattice. The learned potential PET-MAD proposed the forms. Each defect is in its lowest held charge, and a group such as OH is whole unless a note says otherwise. A layer's band edges are calculated apart, in the same functional on a k-mesh, and lined up by the potential at its inner atoms. They are the bulk material's, and lack a thin layer's confinement, though a monolayer's are those of the lone sheet. A crystal's have r²SCAN's shift from spin–orbit coupling, which nothing else has, and a glass's lie in the tails of its bands. Against 10 measured activation energies of H₂'s reaction with dangling bonds and of the H's loss, with zero-point terms, HSE06 was 0.35 eV off on average (16% of their size). That missed our marks, but beat predicting no change between like cases. The others' mean misses were: HISS 0.36 eV (17%), r²SCAN 0.39 eV (18%). At the Si and Ge of a channel, its barriers counted from H₂ in the gas were on average 0.33 eV too low (21%), and its energies to free an H atom 0.48 eV too high (18%). Some of the measured barriers count from H₂ dissolved in the oxide, which could move that first error by 0.1 eV (6%) either way. Those are all in Si, SiGe, SiC or SiO₂, and no other material's, passivant's or step's energy was checked. r²SCAN's anharmonic X–H stretches were on average 2.6% from 12 measured ones, some of them on free surfaces. That failed our check, as it did no better between like cases than predicting no change. Against 10 measured levels of dangling bonds at Si and SiC under SiO₂, HSE06 was 0.58 eV off on average (28% of the gap). That failed our check, as it did no better between like cases than predicting no change. On Si its +1/0 levels were on average 0.31 eV too low (28%), and its 0/−1 levels 0.13 eV too high (12%). On SiC those of a C adatom over a second-layer C, which may not be the measured centre, were 2.01 eV too high (62%). Against 46 measured levels of main-group defects in bulk crystals, placed in the middle of such stacks' channels, HSE06 gave a value for 43, and was 0.13 eV off on average (7% of the gap). That missed our marks, but beat predicting no change between like cases. Against 24 measured levels of transition metals placed likewise, HSE06 was 0.18 eV off on average (13% of the gap). That passed our check. Against 9 measured levels in insulators, which are less surely assigned, HSE06 gave a value for 7, and was 0.54 eV off on average (8% of the insulator's calculated gap), mostly too low. That missed our marks, but beat predicting no change between like cases. Against 36 measured valence offsets at insulators, HSE06 was 0.73 eV off on average (36% of their size), mostly too low. That missed our marks, but beat predicting no change between like cases. HSE06's isotropic hyperfine couplings were a median of 22% from 9 measured ones. That missed our marks, but beat predicting no change between like cases. For SiO₂ on strained Si₀.₅Ge₀.₅(001), the HSE06 barrier for electrons from Si₀.₅Ge₀.₅ into amorphous SiO₂, as a mean over its interfaces, is 0.70 eV (23%) under one laboratory's measurement. On SiO₂ on strained Si₀.₅Ge₀.₅(001): The disorder of so small a cell leaves a built-in field of about 0.5 V/nm in the film, in HSE06, which shifts its levels with depth."}], "members": [{"member": "25%: a dangling bond on Si, backed by three O, with Si₀.₇₅Ge₀.₂₅", "note": "Bare: In r²SCAN the search found a lower electronic state for charge −1, whose energy is given without a relaxation of its own. Bare: In charge 0 the atoms ended in different forms in HSE06 and r²SCAN, so part of their difference is one of structure.", "HSE06": -1.12, "HISS": -0.99, "r²SCAN": -0.96}, {"member": "50%: a dangling bond on Si, backed by three O, with Si₀.₅Ge₀.₅", "HSE06": -1.14, "HISS": -1.0, "r²SCAN": -0.96}], "agreement": {"margin": 0.05, "all methods": {"on_each_member's_sign": {"agree": 2, "disagree": 0}, "on_each_pair's_order": {"agree": 0, "disagree": 0, "too_close_to_tell": 1}}, "HISS against HSE06": {"on_each_member's_sign": {"agree": 2, "disagree": 0}, "on_each_pair's_order": {"agree": 0, "disagree": 0, "too_close_to_tell": 1}, "mean_difference": 0.135, "mean_absolute_difference_as_percent_of_the_mean_size": 11.9, "mean_absolute_difference_in_changes_between_members_as_percent_of_their_mean_size": null}, "r²SCAN against HSE06": {"on_each_member's_sign": {"agree": 2, "disagree": 0}, "on_each_pair's_order": {"agree": 0, "disagree": 0, "too_close_to_tell": 1}, "mean_difference": 0.17, "mean_absolute_difference_as_percent_of_the_mean_size": 15.0, "mean_absolute_difference_in_changes_between_members_as_percent_of_their_mean_size": null}}}]}